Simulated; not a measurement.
{"subject": "A step of wet etching: the Si–Si bond of Si(SiH₃)₃–SiH₃, attacked in water by H₂O₂ with NH₃, as an oxidant, with 3 further water molecules", "context": "The cluster is a free molecule that stands for one site of silicon, with no lattice to hold it. The etchant is met in the SC-1 clean. Clusters and etchants are crossed systematically, so this needn't be a workable etch, and one step's rate isn't a film's etch rate.", "cluster_smiles": "[SiH3][Si:1]([SiH3])([SiH3])[SiH3:2]", "etchant_smiles": "[OH:3][OH:4].N", "numbered_atoms": "1 is the centre, 2 leaves it, and 3 or an atom like it attacks, and parts from 4. Protons on N, O, S and halogens are free to move, so the names are of the starting forms.", "total_charge": 0, "method": {"search": "A learned potential (OrbMol-v2), with a correction for the solvent that we fitted to DFT, searched at random for the complexes, intermediates and saddles, with protons passing directly or by way of the other molecules. It kept only paths on which the named etchant breaks the named bond, though a water may bind the centre too, and which leave the cluster's other bonds whole. So an attack by another of the molecules, on another bond or on a capping group may be faster. Most of that search ran on a quicker network that we taught to copy the potential, which then refined the lowest. All structures are closed shells, so no path by way of radicals, or of the solid's own electrons and holes, was searched.", "structures_and_vibrations": "B3LYP-D4 in PySCF, in a C-PCM continuum of water with SMD's radii (but at least 2 Å for metals), then converged the lowest candidates, followed each saddle downhill to both its ends by relaxations in short steps, and gave the vibrations, by differences of its forces. Its basis is def2-SVP on H to F, and def2-TZVP on heavier atoms without the main groups' f functions, with diffuse functions on N, chalcogens and halogens. Every structure, vibration and energy here is from DFT or beyond. ", "energies": "Final energies are single points by PySCF, in the def2-TZVPD basis with density fitting, in SMD's continuum of water at 25 °C, with SMD18's radii for Br and I and at least 2 Å for each metal. Elements past Kr have def2's scalar-relativistic core potentials, and there is no other relativity, no spin–orbit coupling and no counterpoise correction. The second continuum is C-PCM, with 1.2 times the van der Waals radii (1.32 Å for H, and at least 2.4 Å for metals) and no surface tensions. The values in a vacuum are on the same structures. There most ions with two or more negative charges don't bind their last electrons, which only the basis holds in. CCSD(T) is a composite estimate of its basis limit in a vacuum, with ωB97M-V's solvation energy added: Hartree–Fock in quadruple zeta, MP2's correlation extrapolated from triple and quadruple zeta (both by PySCF), and Psi4's DLPNO-CCSD(T) less its local MP2 in triple zeta, with its normal cut-offs, but for a tight one on pairs and looser ones on triples. The bases are jun-cc-pV(n+d)Z for H, B to F and Al to Cl, cc-pwCVnZ for the d block, and aug-cc-pwCVnZ less its highest diffuse shell for the heavier p block, with core potentials from Cu on. The d block's outer cores and the heavier p block's d shells are correlated, and other cores are frozen. On 14 small reactions of ours, the local approximation was 0.014 eV (0.6% of their mean size) from canonical CCSD(T) on average, and at most 0.04 eV (3%), and bound every complex a little too weakly.", "charges_and_bond_orders": "Charges, Wiberg's bond orders (both in intrinsic atomic orbitals) and frontier levels are ωB97M-V's in SMD. Atoms are numbered by their lines in that point's own structure, and angles are in degrees.", "free_energies": "A free energy adds to each method's energy the zero-point and thermal terms of a rigid rotor and harmonic oscillator, with Grimme's free-rotor entropy for soft modes, at 1 mol/L. Each state is the lowest arrangement that was found for it, with no symmetry number or entropy of conformers, so values are for one bond. Changes of conformer and of hydrogen bonds, the moves of protons away from an intermediate's centre or within the reactants' and products' complexes, and a metal's uptake of water are all taken to be fast.", "barriers_and_rates": "The barrier is the largest rise in free energy along the path, from the separate reactants, their complex, or any intermediate that is reached before that rise's top. B3LYP-D4, with estimated thermal terms, judges which minima off the path are so reached. But where such a minimum seemed deep enough to raise the barrier, and its way in lay within about 30 kJ/mol of that top, ωB97M-V at 25 °C settles it for all methods. Every method's barrier is along the path that is lowest by ωB97M-V, which needn't be its own lowest. Rates are Eyring's, with no tunnelling or recrossing. The continuum is that of pure water at 25 °C at every temperature, which is a rough stand-in for a hot or concentrated bath, and its own entropy is counted in the energy. Bringing molecules together costs a gas's entropy here, so a barrier from the separate reactants probably grows too fast with temperature, by roughly 15 kJ/mol in 100 K, and these rates give no reliable activation energy."}, "known_errors": "These calculations missed their check against measurements, in every method. On 31 measured rates of molecules in water, ωB97M-V's barriers are 13 kJ/mol (17%) off on average, which is over a hundredfold in rate. It orders 49 of 53 clearly different pairs of molecules' rates rightly, but its differences are about as far off as the measured ones are large. Against 19 etch rates of Si, Ge and their compounds, each taken as one site's barrier, it's 27 kJ/mol (30%) off, and orders only 16 of 21 clear pairs rightly, so it doesn't predict selectivities. Its 22 activation energies are 30 kJ/mol (51%) too low on average. No molecule tested an oxidation, fluoride's attack on Si, or any bond of Si or Ge but Si–O, and nothing tested HfO₂, ZrO₂, a low-k film or any III–V compound but AlN. For Si–Si and Si–H bonds, ωB97M-V's barriers are 4 kJ/mol (5%) off on average against five etch rates of silicon, in baths with no oxidant. In our oxidations by peroxides, ωB97M-V is on average 14 kJ/mol (about 12% of the barrier) above CCSD(T) at 100 highest saddles whose O–O is over 1.7 Å, by up to 49, but on average level with it at 292 shorter ones. So a barrier with a long O–O is probably too high, and its choice between two mechanisms with unlike O–O lengths is unreliable. The products' complex is the lowest oxidised form that was found, which may lie further steps beyond the last saddle. In our own tests, three new searches in place of the one, with an earlier and less thorough way of following them up, moved 102 barriers by 4 kJ/mol (6%) on average, 13 of them by over 10, and by at most 26. Converging and vibrating the structures again in a triple-zeta basis on every atom moved 21 smaller cases' barriers by 1.2 kJ/mol (1.4%) on average, and by at most 4. The forces leave out the grid's response. Adding it, on a finer grid, moved 34 structures' free energies by 0.3 kJ/mol on average (0.4% of a typical barrier), and by at most 3.", "separate_reactants": {"about": "The zero of every level is the cluster alone at 1 mol/L, and the etchant together with its waters at 1 mol/L, each in the continuum. That leaves out the coming together of NH₃ and H₂O₂ from a dilute bath, whose free energy is +3 kJ/mol by ωB97M-V at 1 mol/L, from three waters round each.", "cluster": {"centre": "Si2", "centre's_charge": -0.2, "centre's_neighbours": [{"atoms": "Si2–Si5", "group": "SiH₃, which leaves", "length_ang": 2.345, "bond_order": 0.99, "charge": 0.43}, {"atoms": "Si2–Si1", "group": "SiH₃", "length_ang": 2.344, "bond_order": 0.99, "charge": 0.43, "angle_from_the_leaving_atom": 109}, {"atoms": "Si2–Si3", "group": "SiH₃", "length_ang": 2.345, "bond_order": 0.99, "charge": 0.43, "angle_from_the_leaving_atom": 109}, {"atoms": "Si2–Si4", "group": "SiH₃", "length_ang": 2.344, "bond_order": 0.99, "charge": 0.43, "angle_from_the_leaving_atom": 109}], "highest_filled_eV": -9.749, "lowest_empty_eV": 0.969}, "etchant_with_its_waters": {"molecules": "H₂O₂ + NH₃ + 3 H₂O", "highest_filled_eV": -10.094}}, "mechanism": "oxidation in several steps", "lowest_path_found": [{"point": "the reactants' complex", "molecules": "Si₅H₁₂ + H₂O₂ + NH₃ + 3 H₂O", "free_energy_at_25_C_kJ_per_mol": {"ωB97M-V": 27.4, "PBE0-D3(BJ)": 26.3, "r²SCAN-D4": 27.9, "LC-ωPBE-D3(BJ)": 26.7, "ωB97M-V in C-PCM": 36.1}, "energy_without_thermal_terms_by_ωB97M-V_kJ_per_mol": -26.0, "centre": "Si2", "centre's_charge": -0.2, "centre's_neighbours": [{"atoms": "Si2–Si5", "group": "SiH₃, which leaves", "length_ang": 2.346, "bond_order": 0.99, "charge": 0.42}, {"atoms": "Si2–Si1", "group": "SiH₃", "length_ang": 2.346, "bond_order": 0.99, "charge": 0.42, "angle_from_the_leaving_atom": 108}, {"atoms": "Si2–Si3", "group": "SiH₃", "length_ang": 2.346, "bond_order": 0.99, "charge": 0.42, "angle_from_the_leaving_atom": 108}, {"atoms": "Si2–Si4", "group": "SiH₃", "length_ang": 2.345, "bond_order": 0.99, "charge": 0.42, "angle_from_the_leaving_atom": 108}]}, {"point": "saddle 1", "what": "Between the two ends of its descents, Si5–O7 forms.", "unstable_mode_per_cm": "25i", "that_mode_mostly_changes": ["Si5–O7"], "free_energy_at_25_C_kJ_per_mol": {"ωB97M-V": 61.2, "PBE0-D3(BJ)": 64.0, "r²SCAN-D4": 59.4, "LC-ωPBE-D3(BJ)": 64.7, "ωB97M-V in C-PCM": 68.3}, "energy_without_thermal_terms_by_ωB97M-V_kJ_per_mol": -7.3, "centre": "Si2", "centre's_charge": -0.17, "centre's_neighbours": [{"atoms": "Si2–Si5", "group": "SiH₃, which leaves", "length_ang": 2.342, "bond_order": 0.97, "charge": 0.47}, {"atoms": "Si2–Si1", "group": "SiH₃", "length_ang": 2.343, "bond_order": 0.99, "charge": 0.43, "angle_from_the_leaving_atom": 118}, {"atoms": "Si2–Si3", "group": "SiH₃", "length_ang": 2.348, "bond_order": 0.98, "charge": 0.4, "angle_from_the_leaving_atom": 109}, {"atoms": "Si2–Si4", "group": "SiH₃", "length_ang": 2.343, "bond_order": 0.99, "charge": 0.42, "angle_from_the_leaving_atom": 108}], "other_changing_bonds": [{"atoms": "Si5–O7", "length_ang": 2.486, "bond_order": 0.12}]}, {"point": "intermediate 1", "what": "an intermediate with the bond whole", "molecules": "Si₅H₁₃O₂⁻ + NH₄⁺ + 3 H₂O", "free_energy_at_25_C_kJ_per_mol": {"ωB97M-V": 52.3, "PBE0-D3(BJ)": 55.6, "r²SCAN-D4": 50.4, "LC-ωPBE-D3(BJ)": 57.7, "ωB97M-V in C-PCM": 59.2}, "energy_without_thermal_terms_by_ωB97M-V_kJ_per_mol": -18.3, "centre": "Si2", "centre's_charge": -0.2, "centre's_neighbours": [{"atoms": "Si2–Si5", "group": "SiH₃(O), which leaves", "length_ang": 2.358, "bond_order": 0.94, "charge": 0.54}, {"atoms": "Si2–Si1", "group": "SiH₃", "length_ang": 2.343, "bond_order": 0.99, "charge": 0.41, "angle_from_the_leaving_atom": 120}, {"atoms": "Si2–Si3", "group": "SiH₃", "length_ang": 2.344, "bond_order": 0.99, "charge": 0.4, "angle_from_the_leaving_atom": 110}, {"atoms": "Si2–Si4", "group": "SiH₃", "length_ang": 2.344, "bond_order": 1.0, "charge": 0.4, "angle_from_the_leaving_atom": 107}]}, {"point": "saddle 2", "what": "Between the two ends of its descents, Si2–O6 forms, Si2–Si5 breaks and O6–O7 breaks.", "unstable_mode_per_cm": "480i", "that_mode_mostly_changes": ["O6–O7", "Si2–O6"], "free_energy_at_25_C_kJ_per_mol": {"ωB97M-V": 76.2, "PBE0-D3(BJ)": 68.6, "r²SCAN-D4": 41.1, "LC-ωPBE-D3(BJ)": 98.8, "ωB97M-V in C-PCM": 81.6}, "energy_without_thermal_terms_by_ωB97M-V_kJ_per_mol": 12.3, "centre": "Si2", "centre's_charge": -0.2, "centre's_neighbours": [{"atoms": "Si2–Si5", "group": "SiH₃(O), which leaves", "length_ang": 2.47, "bond_order": 0.69, "charge": 0.66}, {"atoms": "Si2–Si1", "group": "SiH₃", "length_ang": 2.339, "bond_order": 0.98, "charge": 0.4, "angle_from_the_leaving_atom": 124}, {"atoms": "Si2–Si3", "group": "SiH₃", "length_ang": 2.343, "bond_order": 0.98, "charge": 0.41, "angle_from_the_leaving_atom": 105}, {"atoms": "Si2–Si4", "group": "SiH₃", "length_ang": 2.343, "bond_order": 0.99, "charge": 0.4, "angle_from_the_leaving_atom": 104}, {"atoms": "Si2–O6", "group": "O(O)(Si)", "length_ang": 2.539, "bond_order": 0.16, "charge": -0.58, "hydrogen_bonds_accepted": 1, "angle_from_the_leaving_atom": 42}], "other_changing_bonds": [{"atoms": "O6–O7", "length_ang": 1.636, "bond_order": 0.79}]}, {"point": "the products' complex", "molecules": "Si₄H₉O⁻ + SiH₄O + NH₄⁺ + 3 H₂O", "free_energy_at_25_C_kJ_per_mol": {"ωB97M-V": -438.9, "PBE0-D3(BJ)": -424.2, "r²SCAN-D4": -439.1, "LC-ωPBE-D3(BJ)": -431.6, "ωB97M-V in C-PCM": -437.7}, "energy_without_thermal_terms_by_ωB97M-V_kJ_per_mol": -503.5, "centre": "Si2", "centre's_charge": 0.55, "centre's_neighbours": [{"atoms": "Si2–Si5", "group": "SiH₃(O), which leaves", "length_ang": 4.448, "bond_order": 0, "charge": 1.02}, {"atoms": "Si2–Si1", "group": "SiH₃", "length_ang": 2.358, "bond_order": 0.94, "charge": 0.34}, {"atoms": "Si2–Si3", "group": "SiH₃", "length_ang": 2.359, "bond_order": 0.94, "charge": 0.33}, {"atoms": "Si2–Si4", "group": "SiH₃", "length_ang": 2.36, "bond_order": 0.94, "charge": 0.32}, {"atoms": "Si2–O6", "group": "O", "length_ang": 1.63, "bond_order": 0.86, "charge": -1.0, "hydrogen_bonds_accepted": 3}]}], "barrier": {"at_25_C_kJ_per_mol": {"ωB97M-V": 76.2, "PBE0-D3(BJ)": 68.6, "r²SCAN-D4": 59.4, "LC-ωPBE-D3(BJ)": 98.8, "ωB97M-V in C-PCM": 81.6}, "range_over_the_methods_kJ_per_mol": 39.4, "that_range_as_percent_of_ωB97M-V's_barrier": 52, "by_ωB97M-V_it_runs": "from the separate reactants to saddle 2", "its_parts_by_ωB97M-V_kJ_per_mol": {"energy_in_a_vacuum": 20.2, "the_continuum": -7.9, "zero_point_energy": 6.8, "thermal_enthalpy": 0.0, "minus_T_times_entropy": 57.1}, "the_same_rise_by_the_structures'_B3LYP-D4_kJ_per_mol": 80.9}, "rates": [{"celsius": 25, "barrier_by_ωB97M-V_kJ_per_mol": 76.2, "log10_of_the_rate_per_second_with_1_mol_per_L_of_etchant_with_its_parts_together": {"ωB97M-V": -0.6, "PBE0-D3(BJ)": 0.8, "r²SCAN-D4": 2.4, "LC-ωPBE-D3(BJ)": -4.5, "ωB97M-V in C-PCM": -1.5}}, {"celsius": 80, "barrier_by_ωB97M-V_kJ_per_mol": 86.6, "log10_of_the_rate_per_second_with_1_mol_per_L_of_etchant_with_its_parts_together": {"ωB97M-V": 0.1, "PBE0-D3(BJ)": 1.2, "r²SCAN-D4": 2.4, "LC-ωPBE-D3(BJ)": -3.3, "ωB97M-V in C-PCM": -0.7}}], "net_reaction": {"about": "That bond's reaction with the neutral reagent, between separate molecules in the continuum with no explicit water, each at 1 mol/L but for water, which is pure. The path's own products may differ from these, as by taking up water. Against eight measured equilibria, ωB97M-V's net reactions are 28 kJ/mol (109%) too favourable for the four in which HF replaces a borate's OH, and 6 (47%) off on average for the rest.", "smiles": "OO + [SiH3][Si]([SiH3])([SiH3])[SiH3] >> O + [SiH3]O[Si]([SiH3])([SiH3])[SiH3]", "free_energy_at_25_C_kJ_per_mol": {"ωB97M-V": -464.9, "PBE0-D3(BJ)": -438.6, "r²SCAN-D4": -451.6, "LC-ωPBE-D3(BJ)": -453.8, "CCSD(T)": -471.8, "ωB97M-V in C-PCM": -466.9}, "energy_without_thermal_terms_by_ωB97M-V_kJ_per_mol": -478.3}, "other_saddles_or_held_points": {"about": "These are the structures' own B3LYP-D4 energies, with no thermal terms, above the reactants' complex. None is on the paths above.", "list": [{"between": ["the reactants' complex", "an adduct"], "is_a_saddle": true, "energy_kJ_per_mol": 32.2, "changing_bonds_ang": ["Si–O 2.24", "O–H 1.57", "N–H 1.08"]}, {"between": ["the products' complex", "an adduct"], "is_a_saddle": true, "energy_kJ_per_mol": 61.9, "changing_bonds_ang": ["Si–Si 2.44", "Si–O 1.84", "Si–O 2.48", "O–O 1.63"]}]}, "starts_in_the_search": 9429, "doubts": ["Some of these results are doubtful; see the notes after them."], "series": ["Si–SiH₃, with H or SiH₃ on the centre, in which what changes is the number of SiH₃ groups on the centre", "Si–SiH₃, with OH or SiH₃ on the centre, in which what changes is the number of SiH₃ groups on the centre", "Si–SiH₃, with F or SiH₃ on the centre, in which what changes is the number of SiH₃ groups on the centre", "Si–SiH₃, with SiH₃ or OSiH₃ on the centre, in which what changes is the number of OSiH₃ groups on the centre", "Si(SiH₃)₃–SiH₃ with each etchant"], "structures_ang": {"the separate cluster": ["Si -1.645 -0.179 1.660", "Si 0.002 0.001 0.002", "Si -0.176 2.089 -1.051", "Si 2.125 -0.210 0.975", "Si -0.302 -1.699 -1.583", "H -1.563 -1.501 2.335", "H -2.999 -0.040 1.061", "H -1.471 0.885 2.684", "H 0.858 2.225 -2.111", "H 0.011 3.185 -0.065", "H -1.516 2.241 -1.677", "H 2.344 0.861 1.983", "H 2.256 -1.527 1.652", "H 3.184 -0.105 -0.063", "H -1.643 -1.584 -2.216", "H 0.732 -1.605 -2.648", "H -0.197 -3.035 -0.939"], "the reactants' complex": ["Si 0.437 -1.256 2.316", "Si -1.501 -0.138 1.613", "Si -1.629 1.928 2.716", "Si -1.626 0.214 -0.703", "Si -3.363 -1.409 2.262", "O 3.459 0.439 -1.961", "O 2.830 -0.024 -0.747", "N 1.918 2.236 0.275", "O 1.147 -2.117 -1.203", "O 0.255 -1.689 -3.722", "O 1.396 0.789 -3.657", "H 1.664 -0.594 1.807", "H 0.430 -2.674 1.872", "H 0.479 -1.237 3.803", "H -0.444 2.773 2.409", "H -2.851 2.665 2.295", "H -1.688 1.723 4.188", "H -2.775 1.118 -0.980", "H -0.394 0.852 -1.228", "H -1.859 -1.062 -1.425", "H -3.345 -2.739 1.597", "H -4.625 -0.716 1.888", "H -3.363 -1.620 3.734", "H -0.713 -1.658 -3.680", "H 2.466 0.851 -0.323", "H 2.625 2.975 0.286", "H 1.128 2.588 -0.270", "H 1.586 2.129 1.236", "H 1.678 -2.909 -1.036", "H 1.755 -1.356 -1.024", "H 0.925 -0.081 -3.728", "H 0.544 -1.928 -2.803", "H 2.690 0.549 -2.590", "H 0.763 1.376 -3.217"], "saddle 1": ["Si 1.723 1.893 1.020", "Si 2.256 -0.351 0.608", "Si 4.588 -0.548 0.798", "Si 1.366 -1.653 2.341", "Si 1.572 -1.275 -1.432", "O -0.417 1.294 -1.327", "O -0.511 -0.065 -0.817", "N -2.151 0.316 1.220", "O -2.464 -1.179 -2.150", "O -2.940 2.513 -1.317", "O -4.322 0.118 -0.672", "H 0.308 2.094 1.415", "H 2.566 2.348 2.163", "H 2.045 2.771 -0.134", "H 5.078 -0.053 2.115", "H 5.281 0.236 -0.262", "H 5.016 -1.967 0.660", "H -0.121 -1.669 2.303", "H 1.783 -1.136 3.674", "H 1.839 -3.060 2.230", "H 1.356 -0.322 -2.554", "H 2.792 -2.036 -1.893", "H 0.547 -2.341 -1.318", "H 0.070 1.178 -2.162", "H -1.673 -0.747 -1.682", "H -2.044 -0.391 1.953", "H -3.093 0.247 0.798", "H -2.024 1.244 1.634", "H -1.419 0.155 0.432", "H -2.414 -0.881 -3.070", "H -3.540 1.768 -1.110", "H -2.053 2.095 -1.367", "H -3.760 -0.428 -1.285", "H -5.237 -0.165 -0.810"], "intermediate 1": ["Si 1.527 1.943 1.121", "Si 2.148 -0.271 0.677", "Si 4.489 -0.345 0.594", "Si 1.537 -1.510 2.570", "Si 1.231 -1.391 -1.185", "O -0.177 1.144 -1.414", "O -0.422 -0.250 -1.102", "N -2.086 -0.136 1.062", "O -2.600 -0.936 -2.527", "O -2.515 2.639 -0.871", "O -4.214 0.358 -0.767", "H 0.070 2.086 1.378", "H 2.229 2.406 2.354", "H 1.915 2.876 0.030", "H 5.106 0.375 1.744", "H 5.005 0.286 -0.653", "H 4.987 -1.748 0.625", "H 0.061 -1.481 2.766", "H 2.164 -0.990 3.818", "H 1.941 -2.937 2.426", "H 1.442 -0.792 -2.540", "H 2.406 -2.392 -1.270", "H 0.173 -2.427 -0.954", "H 0.039 1.122 -2.364", "H -1.753 -0.701 -2.054", "H -2.073 -0.992 1.624", "H -3.019 -0.003 0.624", "H -1.869 0.664 1.665", "H -1.371 -0.199 0.281", "H -2.530 -0.517 -3.398", "H -3.217 1.959 -0.840", "H -1.702 2.129 -1.070", "H -3.762 -0.147 -1.492", "H -5.162 0.179 -0.853"], "saddle 2": ["Si 0.281 -1.495 -1.967", "Si 1.221 -1.567 0.173", "Si 3.340 -2.551 -0.006", "Si -0.110 -3.002 1.463", "Si 1.552 0.409 1.618", "O 0.682 0.913 0.113", "O 0.329 2.505 -0.027", "N -2.122 0.640 0.525", "O -3.189 1.290 -2.008", "O -1.598 3.190 1.825", "O -0.766 2.441 -2.536", "H 1.012 -0.535 -2.839", "H 0.304 -2.822 -2.648", "H -1.140 -1.059 -1.901", "H 3.270 -3.885 -0.665", "H 4.254 -1.700 -0.817", "H 3.963 -2.738 1.332", "H 0.395 -3.096 2.860", "H -1.507 -2.485 1.521", "H -0.168 -4.384 0.909", "H 2.297 -0.531 2.579", "H 0.495 0.855 2.579", "H 2.640 1.428 1.474", "H -2.254 1.452 1.154", "H 1.229 2.875 -0.053", "H -1.099 0.575 0.334", "H -2.454 -0.220 0.971", "H -2.326 1.688 -2.291", "H -2.624 0.805 -0.378", "H -3.303 0.510 -2.572", "H -1.271 3.111 2.734", "H -0.804 3.047 1.258", "H -0.197 1.863 -3.068", "H -0.333 2.473 -1.646"], "the products' complex": ["Si 3.459 1.309 0.775", "Si 1.881 -0.264 0.005", "Si 2.569 -0.971 -2.139", "Si 2.015 -2.151 1.416", "Si -1.986 -1.947 -1.411", "O 0.373 0.352 -0.017", "O -1.315 -0.475 -1.726", "N -1.361 0.170 2.019", "O -3.778 1.164 0.928", "O -0.220 2.920 -0.267", "O -2.598 1.982 -1.396", "H 4.817 0.701 0.864", "H 3.099 1.814 2.130", "H 3.551 2.490 -0.129", "H 1.705 -2.067 -2.660", "H 3.970 -1.477 -2.105", "H 2.515 0.146 -3.125", "H 1.636 -1.811 2.818", "H 3.392 -2.718 1.444", "H 1.089 -3.226 0.960", "H -0.998 -3.044 -1.588", "H -2.504 -2.015 -0.018", "H -3.107 -2.141 -2.361", "H -0.606 -0.144 -1.055", "H -1.069 0.748 2.813", "H -1.449 -0.801 2.335", "H -0.635 0.233 1.236", "H -2.287 0.505 1.665", "H -3.428 1.478 0.053", "H -4.410 0.462 0.709", "H 0.067 1.968 -0.142", "H -0.338 3.267 0.629", "H -1.812 2.440 -1.014", "H -2.237 1.101 -1.644"]}, "notes_on_the_results": {"doubts": ["For saddle 1: the surface is so flat that the vibrations don't confirm it as a saddle."]}, "run_times": ["search by a learned potential (OrbMol-v2) plus a model of solvation (34 atoms): 1,062 s on 32 vCPUs (AMD EPYC).", "convergence of saddles, with the descents to their ends, by B3LYP-D4 in C-PCM water, in PySCF, 6 runs (34 atoms): 1,017 to 1,927 s each on 16 vCPUs (AMD EPYC, Intel Xeon).", "relaxation of the lowest candidates by B3LYP-D4 in C-PCM water, in PySCF, 3 runs (34 atoms): 661 to 742 s each on 16 vCPUs (AMD EPYC).", "vibrations by B3LYP-D4 in C-PCM water, in PySCF, 5 runs (34 atoms): 1,000 to 1,377 s each on 32 vCPUs (AMD EPYC, Intel Xeon).", "def2-TZVPD single points in PySCF, in four functionals in SMD water, and in ωB97M-V also in C-PCM and a vacuum, 6 runs (34 atoms): 719 to 1,106 s each on 8 vCPUs (AMD EPYC, Intel Xeon).", "search by a learned potential (OrbMol-v2) plus a model of solvation, 3 runs (17 to 18 atoms): 20 to 508 s each on 16 vCPUs (AMD EPYC).", "relaxation of the lowest candidates by B3LYP-D4 in C-PCM water, in PySCF, 2 runs (17 to 18 atoms): 21 to 213 s each on 8 vCPUs (AMD EPYC).", "vibrations by B3LYP-D4 in C-PCM water, in PySCF, 3 runs (17 to 18 atoms): 131 to 277 s each on 16 vCPUs (AMD EPYC, Intel Xeon).", "relaxation of the lowest candidates by B3LYP-D4 in C-PCM water, in PySCF, 3 runs (3 to 17 atoms): 17 to 174 s each on 4 vCPUs (AMD EPYC).", "search by a learned potential (OrbMol-v2) plus a model of solvation, 2 runs (3 to 4 atoms): 10 to 60 s each on 4 vCPUs (AMD EPYC).", "vibrations by B3LYP-D4 in C-PCM water, in PySCF, 2 runs (3 to 4 atoms): 7 to 13 s each on 4 vCPUs (AMD EPYC).", "def2-TZVPD single points in PySCF, in four functionals in SMD water, and in ωB97M-V also in C-PCM and a vacuum, 5 runs (3 to 18 atoms): 18 to 194 s each on 4 vCPUs (AMD EPYC)."]}